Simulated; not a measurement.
{"material": "amorphous B₂O₃ on InAlAs₂", "family": "amorphous insulators on silicon, germanium and other cubic channels", "design": {"channel": "InAlAs2", "host": "B", "guest": null, "share": 0.2, "nitrogen": 0}, "what": "one periodic stack of amorphous B₂O₃ and InAlAs₂(001), with two interfaces", "formula": "Al24In24As40B72O120", "method": "A stack is periodic, with two abrupt interfaces on InAlAs₂(001), and has no native oxide, interlayer, hydrogen or fixed charge. Both of the channel's faces end in Al and In. The insulator has just enough extra anions to take the electrons of the faces' cut bonds. The channel is an unstrained, ordered cell of eight atoms, and not a random alloy. The insulator was melted and quenched between the faces by the learned potential PET-MAD, with every mass set to 25 u, under restraints that keep the channel whole, its back bonds free of anions, the anions apart and the film unpolarised. Then r²SCAN relaxed it for up to about eight steps at one k-point, with the channel's inner planes held, and lined up the two sides by the potentials at their atoms. The insulator's edges are medians over 6 cells of the glass alone, which PET-MAD quenched and r²SCAN relaxed. They are from PBE0 with 1/ε∞ of exact exchange, in one snapshot of PET-MAD's zero-point and 300 K vibrations. The channel's edges are HSE06's at r²SCAN's lattice, with the valence edge raised as spin–orbit coupling raises r²SCAN's. The code is our DFT code, but for the channel's lattice and spin–orbit shift and the glass's ε∞, which are VASP's.", "check_against_measurements": {"summary": "This method failed its check, against internal photoemission from one group on 12 channels and photoemission from seven groups on silicon. Between channels, a change in the insulator's conduction edge over the channel's valence edge was 0.68 eV off (root mean square), where 0.5 was allowed and predicting no change gives 0.70. A change of insulator was 0.69 eV off for electrons, against 0.64, and 0.87 for holes, against 0.92. Without silica, both were about twice as far off as predicting no change. Against internal photoemission, the conduction edges of insulators other than silica lay 0.5 eV too low on silicon, on average, and 0.5 eV too high on germanium. Barriers for holes were 0.7 eV too high on average, and Al₂O₃'s and HfO₂'s on silicon 0.9 to 2.3 eV too high. Nine of the alloy channels weren't compared, SiGe among them. The channel's gap, which the barrier for electrons subtracts, is unchecked, as are the density, the permittivity and the bonds.", "properties": {}}, "caveats": ["The potential feels no long-range field, and it sets where the ions near the interface end up, and so the interface's dipole. Melting eight pairs again in r²SCAN moved their mean barriers by up to 0.7 eV, and the standard errors leave that out.", "A stack has a gap if r²SCAN gives it over 0.3 eV at its one k-point. The others are averaged in, and the mean is unsound if they are the majority.", "By our own rule, a cell is partly crystallised if its cations' strongest Bragg peak is over half a perfect crystal's. Glassy ones have 0.15 to 0.4 of it, and some lie between.", "The hybrid's gaps of these glasses can miss those of real films by about 2 eV either way. Silica's is 9.9 eV against a measured 8.9 (Afanas'ev and Stesmans, 2000)."], "this_stack": {"electron_barrier_ev": 3.576, "hole_barrier_ev": 5.446, "r2scan_gap_at_one_k_point_ev": 1.997}, "mean_of_all_stacks": {"electron_barrier_ev": 4.237, "hole_barrier_ev": 4.786, "percent_with_a_gap": 100.0}, "partly_crystallised": false, "strongest_bragg_peak_of_the_cations": 0.134, "mean_atom_of_the_channel_faces": {"bonds_to_insulator_anions": 2.25, "bonds_to_insulator_cations": 0.125, "bonds_along_the_face": 0.0, "share_with_under_four_bonds": 0.125}, "largest_force_left_ev_angstrom": 0.098, "quench_ps": 14.1, "structure_from_learned_potential": {"lattice_angstrom": [[11.771, 0.0, 0.0], [0.0, 11.771, 0.0], [0.0, 0.0, 33.885]], "sites_fractional": [["Al", 0.0211, 0.9946, 0.449], ["In", 0.2354, 0.2285, 0.4278], ["Al", 0.0158, 0.5992, 0.4589], ["In", 0.2483, 0.7547, 0.4158], ["Al", 0.4607, 0.9895, 0.4319], ["In", 0.7677, 0.2527, 0.4151], ["Al", 0.46, 0.5235, 0.4504], ["In", 0.7716, 0.7746, 0.4248], ["As", 0.099, 0.3759, 0.3961], ["As", 0.3921, 0.1319, 0.386], ["As", 0.0981, 0.8824, 0.3857], ["As", 0.3951, 0.6171, 0.3871], ["As", 0.6098, 0.3861, 0.3935], ["As", 0.9059, 0.1098, 0.3873], ["As", 0.6031, 0.8799, 0.3914], ["As", 0.898, 0.6198, 0.3931], ["Al", 0.0049, 0.2517, 0.347], ["In", 0.2488, 0.0001, 0.3466], ["Al", 0.9974, 0.7467, 0.346], ["In", 0.2424, 0.4885, 0.3494], ["Al", 0.5102, 0.2595, 0.3466], ["In", 0.749, 0.002, 0.3472], ["Al", 0.5019, 0.7494, 0.3461], ["In", 0.7525, 0.4996, 0.3488], ["As", 0.1142, 0.125, 0.304], ["As", 0.3858, 0.375, 0.304], ["As", 0.1142, 0.625, 0.304], ["As", 0.3858, 0.875, 0.304], ["As", 0.6142, 0.125, 0.304], ["As", 0.8858, 0.375, 0.304], ["As", 0.6142, 0.625, 0.304], ["As", 0.8858, 0.875, 0.304], ["Al", 0.0, 0.0, 0.2605], ["In", 0.25, 0.25, 0.2605], ["Al", 0.0, 0.5, 0.2605], ["In", 0.25, 0.75, 0.2605], ["Al", 0.5, 0.0, 0.2605], ["In", 0.75, 0.25, 0.2605], ["Al", 0.5, 0.5, 0.2605], ["In", 0.75, 0.75, 0.2605], ["As", 0.1142, 0.375, 0.2171], ["As", 0.3858, 0.125, 0.2171], ["As", 0.1142, 0.875, 0.2171], ["As", 0.3858, 0.625, 0.2171], ["As", 0.6142, 0.375, 0.2171], ["As", 0.8858, 0.125, 0.2171], ["As", 0.6142, 0.875, 0.2171], ["As", 0.8858, 0.625, 0.2171], ["Al", 0.0, 0.25, 0.1737], ["In", 0.25, 0.0, 0.1737], ["Al", 0.0, 0.75, 0.1737], ["In", 0.25, 0.5, 0.1737], ["Al", 0.5, 0.25, 0.1737], ["In", 0.75, 0.0, 0.1737], ["Al", 0.5, 0.75, 0.1737], ["In", 0.75, 0.5, 0.1737], ["As", 0.1142, 0.125, 0.1303], ["As", 0.3858, 0.375, 0.1303], ["As", 0.1142, 0.625, 0.1303], ["As", 0.3858, 0.875, 0.1303], ["As", 0.6142, 0.125, 0.1303], ["As", 0.8858, 0.375, 0.1303], ["As", 0.6142, 0.625, 0.1303], ["As", 0.8858, 0.875, 0.1303], ["Al", 0.0025, 0.9946, 0.0848], ["In", 0.2542, 0.2418, 0.0872], ["Al", 0.002, 0.4967, 0.0881], ["In", 0.2518, 0.7462, 0.0867], ["Al", 0.5028, 0.9998, 0.0879], ["In", 0.7492, 0.2534, 0.0857], ["Al", 0.5096, 0.4933, 0.0868], ["In", 0.7538, 0.7498, 0.0856], ["As", 0.1169, 0.3693, 0.0472], ["As", 0.3851, 0.1107, 0.0428], ["As", 0.1052, 0.8538, 0.0395], ["As", 0.4065, 0.6329, 0.0468], ["As", 0.6037, 0.3598, 0.0407], ["As", 0.8902, 0.1261, 0.0423], ["As", 0.6151, 0.8819, 0.0425], ["As", 0.8975, 0.6238, 0.0447], ["Al", 0.003, 0.257, 0.9996], ["In", 0.2803, 0.9431, 0.0064], ["Al", 0.0356, 0.6955, 0.9914], ["In", 0.2552, 0.5101, 0.0135], ["Al", 0.4154, 0.2234, 0.9815], ["In", 0.7251, 0.0345, 0.0015], ["Al", 0.5141, 0.752, 0.9956], ["In", 0.7422, 0.504, 0.0105], ["B", 0.6167, 0.8166, 0.8463], ["O", 0.5132, 0.4661, 0.7457], ["O", 0.4249, 0.3785, 0.4573], ["O", 0.6843, 0.7528, 0.484], ["O", 0.5926, 0.387, 0.8699], ["O", 0.0224, 0.268, 0.7042], ["O", 0.983, 0.7043, 0.8029], ["O", 0.9416, 0.7107, 0.4796], ["B", 0.6269, 0.158, 0.9362], ["O", 0.6302, 0.6353, 0.9857], ["O", 0.3445, 0.8154, 0.6856], ["O", 0.8245, 0.5664, 0.6753], ["O", 0.3835, 0.8211, 0.9737], ["O", 0.921, 0.1433, 0.8201], ["O", 0.4721, 0.6823, 0.7148], ["O", 0.1169, 0.9505, 0.8857], ["O", 0.9431, 0.1646, 0.6026], ["O", 0.0264, 0.6253, 0.742], ["B", 0.2508, 0.9839, 0.4652], ["B", 0.5195, 0.4386, 0.8942], ["O", 0.1557, 0.8861, 0.6693], ["B", 0.6802, 0.261, 0.578], ["O", 0.8828, 0.9569, 0.8418], ["B", 0.7044, 0.8473, 0.5092], ["B", 0.3428, 0.4036, 0.6076], ["O", 0.6902, 0.4712, 0.7159], ["O", 0.7202, 0.0968, 0.9466], ["O", 0.3261, 0.6866, 0.5776], ["O", 0.3139, 0.2472, 0.4916], ["O", 0.1104, 0.3793, 0.5373], ["O", 0.8705, 0.3951, 0.7088], ["O", 0.0446, 0.9962, 0.5886], ["O", 0.7895, 0.8441, 0.5351], ["B", 0.3237, 0.0649, 0.6311], ["O", 0.3519, 0.5865, 0.4776], ["O", 0.6363, 0.2397, 0.8292], ["B", 0.485, 0.3223, 0.5587], ["B", 0.8783, 0.4427, 0.5761], ["O", 0.9421, 0.7056, 0.9521], ["O", 0.4903, 0.5517, 0.8903], ["B", 0.8533, 0.6414, 0.9426], ["B", 0.2752, 0.1886, 0.5257], ["B", 0.3765, 0.6006, 0.5976], ["O", 0.0839, 0.6484, 0.6765], ["B", 0.7534, 0.3074, 0.5094], ["O", 0.9486, 0.0937, 0.6845], ["O", 0.782, 0.8356, 0.6025], ["B", 0.2377, 0.8396, 0.6948], ["O", 0.0069, 0.6767, 0.6076], ["O", 0.7351, 0.0665, 0.8144], ["B", 0.1884, 0.1357, 0.9585], ["O", 0.1722, 0.8312, 0.7296], ["B", 0.4225, 0.0684, 0.5674], ["B", 0.8116, 0.846, 0.6412], ["B", 0.0448, 0.6598, 0.6405], ["O", 0.6598, 0.621, 0.64], ["O", 0.2691, 0.7929, 0.5222], ["O", 0.4144, 0.0449, 0.6065], ["B", 0.0538, 0.3704, 0.887], ["B", 0.0559, 0.5762, 0.7075], ["O", 0.1737, 0.0563, 0.4471], ["B", 0.5292, 0.2028, 0.7554], ["B", 0.4114, 0.4315, 0.9533], ["O", 0.9681, 0.2495, 0.5231], ["O", 0.1458, 0.3015, 0.8941], ["O", 0.4381, 0.1678, 0.7775], ["O", 0.3477, 0.0715, 0.6704], ["O", 0.6233, 0.1995, 0.8979], ["O", 0.9823, 0.9076, 0.7094], ["B", 0.335, 0.3261, 0.6743], ["O", 0.9978, 0.4239, 0.917], ["B", 0.8107, 0.8985, 0.5703], ["O", 0.161, 0.1849, 0.5323], ["B", 0.7553, 0.6505, 0.6599], ["O", 0.3919, 0.9123, 0.9101], ["O", 0.3135, 0.514, 0.6136], ["O", 0.6783, 0.6006, 0.5289], ["B", 0.2612, 0.5756, 0.7839], ["O", 0.2722, 0.1566, 0.8736], ["O", 0.1885, 0.0124, 0.9523], ["O", 0.8483, 0.5225, 0.9502], ["O", 0.4034, 0.4088, 0.6905], ["O", 0.3907, 0.3764, 0.572], ["B", 0.553, 0.6569, 0.6312], ["O", 0.3504, 0.1478, 0.5517], ["O", 0.0621, 0.4627, 0.7014], ["B", 0.3147, 0.0902, 0.8435], ["O", 0.634, 0.1646, 0.7656], ["O", 0.4956, 0.3096, 0.5186], ["O", 0.8131, 0.2483, 0.4795], ["O", 0.707, 0.8737, 0.8618], ["O", 0.2235, 0.9277, 0.5709], ["B", 0.1593, 0.0023, 0.5927], ["O", 0.9581, 0.1059, 0.4742], ["B", 0.981, 0.742, 0.8406], ["B", 0.4192, 0.6041, 0.9166], ["O", 0.8891, 0.8887, 0.4509], ["B", 0.4196, 0.6583, 0.7501], ["B", 0.6684, 0.1556, 0.804], ["O", 0.6542, 0.5935, 0.7705], ["O", 0.3789, 0.3736, 0.9858], ["O", 0.7356, 0.4204, 0.5051], ["O", 0.3792, 0.5431, 0.949], ["B", 0.393, 0.815, 0.9321], ["B", 0.928, 0.9806, 0.6835], ["B", 0.9457, 0.0557, 0.589], ["B", 0.1086, 0.8308, 0.8894], ["B", 0.6463, 0.6415, 0.4926], ["O", 0.1496, 0.8206, 0.9288], ["O", 0.9266, 0.1443, 0.7506], ["O", 0.2883, 0.2474, 0.6988], ["O", 0.4998, 0.746, 0.65], ["B", 0.6206, 0.5117, 0.7444], ["O", 0.3178, 0.3212, 0.6345], ["O", 0.9856, 0.3067, 0.7863], ["O", 0.2934, 0.082, 0.7371], ["B", 0.0259, 0.4551, 0.5244], ["O", 0.2127, 0.0718, 0.619], ["B", 0.545, 0.006, 0.5084], ["B", 0.9437, 0.1987, 0.7857], ["O", 0.9158, 0.3592, 0.6008], ["O", 0.4926, 0.5992, 0.6032], ["B", 0.618, 0.2717, 0.8672], ["O", 0.9118, 0.3527, 0.9765], ["B", 0.5882, 0.6676, 0.7921], ["O", 0.3043, 0.3479, 0.8534], ["B", 0.9846, 0.3765, 0.7052], ["B", 0.9655, 0.1706, 0.7136], ["B", 0.082, 0.2698, 0.5311], ["B", 0.4775, 0.3823, 0.7201], ["O", 0.0165, 0.4767, 0.4857], ["O", 0.8525, 0.006, 0.5716], ["O", 0.7529, 0.6882, 0.9304], ["O", 0.9477, 0.4977, 0.5504], ["B", 0.4376, 0.7469, 0.6838], ["O", 0.2711, 0.1025, 0.8062], ["O", 0.1656, 0.3662, 0.8032], ["B", 0.8454, 0.0553, 0.8253], ["O", 0.8783, 0.7652, 0.8576], ["O", 0.5861, 0.5864, 0.4657], ["B", 0.796, 0.4797, 0.7001], ["B", 0.4357, 0.9241, 0.8722], ["O", 0.5082, 0.0181, 0.5466], ["O", 0.2915, 0.18, 0.9588], ["O", 0.4965, 0.0535, 0.4763], ["B", 0.4148, 0.3144, 0.4894], ["B", 0.8688, 0.2522, 0.604], ["B", 0.7252, 0.4979, 0.5359], ["O", 0.5092, 0.8478, 0.8565], ["B", 0.1551, 0.9391, 0.9242], ["O", 0.7221, 0.243, 0.5402], ["O", 0.7523, 0.2403, 0.6084], ["B", 0.9238, 0.4301, 0.9474], ["O", 0.0785, 0.7524, 0.8633], ["B", 0.8196, 0.8642, 0.8531], ["B", 0.334, 0.1177, 0.7727], ["O", 0.7634, 0.4674, 0.5729], ["O", 0.8587, 0.9452, 0.654], ["O", 0.2564, 0.9859, 0.5053], ["O", 0.7922, 0.7589, 0.6664], ["O", 0.3906, 0.7137, 0.9124], ["O", 0.1649, 0.6318, 0.456], ["O", 0.475, 0.6807, 0.7845], ["B", 0.9652, 0.8216, 0.4732], ["B", 0.0589, 0.6483, 0.7796], ["O", 0.014, 0.3883, 0.8497], ["O", 0.541, 0.1735, 0.9627], ["O", 0.0889, 0.1803, 0.9688], ["O", 0.3289, 0.9185, 0.4437], ["O", 0.2104, 0.6051, 0.5254], ["O", 0.1431, 0.6055, 0.9846], ["O", 0.0616, 0.88, 0.4813], ["O", 0.1556, 0.6062, 0.7962], ["B", 0.0907, 0.8774, 0.704], ["B", 0.9176, 0.1939, 0.4922], ["B", 0.2623, 0.4052, 0.8215], ["B", 0.2389, 0.267, 0.8727], ["B", 0.2428, 0.6038, 0.4859], ["B", 0.3083, 0.1336, 0.7011], ["O", 0.6383, 0.9382, 0.5025], ["O", 0.4744, 0.3779, 0.9255], ["O", 0.5856, 0.7911, 0.9502], ["O", 0.318, 0.4955, 0.8061], ["O", 0.64, 0.7294, 0.8207], ["B", 0.2455, 0.9011, 0.533], ["O", 0.3982, 0.0119, 0.8495], ["B", 0.2653, 0.6935, 0.5437], ["O", 0.3092, 0.6232, 0.7513], ["B", 0.0554, 0.3532, 0.8139], ["B", 0.6597, 0.7044, 0.9531], ["O", 0.5149, 0.273, 0.7239], ["O", 0.5689, 0.2893, 0.5843]]}, "structure_after_r2scan": {"lattice_angstrom": [[11.771, 0.0, 0.0], [0.0, 11.771, 0.0], [0.0, 0.0, 33.885]], "sites_fractional": [["Al", 0.0075, 0.0174, 0.4485], ["In", 0.2303, 0.2364, 0.426], ["Al", 0.0028, 0.6192, 0.4632], ["In", 0.2392, 0.7618, 0.4175], ["Al", 0.4547, 0.9869, 0.4375], ["In", 0.7606, 0.2566, 0.4143], ["Al", 0.4397, 0.5512, 0.452], ["In", 0.7668, 0.7843, 0.4274], ["As", 0.0933, 0.3807, 0.396], ["As", 0.3937, 0.1333, 0.39], ["As", 0.0922, 0.888, 0.3862], ["As", 0.3841, 0.6252, 0.3869], ["As", 0.6023, 0.3873, 0.3947], ["As", 0.9022, 0.1167, 0.3877], ["As", 0.5963, 0.8816, 0.3934], ["As", 0.8928, 0.6272, 0.3957], ["Al", 0.0056, 0.254, 0.3464], ["In", 0.2502, 0.0016, 0.3477], ["Al", 0.9969, 0.7471, 0.3466], ["In", 0.2397, 0.4885, 0.3492], ["Al", 0.5093, 0.2582, 0.347], ["In", 0.7471, 0.0003, 0.3479], ["Al", 0.5007, 0.7506, 0.3464], ["In", 0.7509, 0.4994, 0.3501], ["As", 0.1142, 0.125, 0.304], ["As", 0.3858, 0.375, 0.304], ["As", 0.1142, 0.625, 0.304], ["As", 0.3858, 0.875, 0.304], ["As", 0.6142, 0.125, 0.304], ["As", 0.8858, 0.375, 0.304], ["As", 0.6142, 0.625, 0.304], ["As", 0.8858, 0.875, 0.304], ["Al", 0.0, 0.0, 0.2605], ["In", 0.25, 0.25, 0.2605], ["Al", 0.0, 0.5, 0.2605], ["In", 0.25, 0.75, 0.2605], ["Al", 0.5, 0.0, 0.2605], ["In", 0.75, 0.25, 0.2605], ["Al", 0.5, 0.5, 0.2605], ["In", 0.75, 0.75, 0.2605], ["As", 0.1142, 0.375, 0.2171], ["As", 0.3858, 0.125, 0.2171], ["As", 0.1142, 0.875, 0.2171], ["As", 0.3858, 0.625, 0.2171], ["As", 0.6142, 0.375, 0.2171], ["As", 0.8858, 0.125, 0.2171], ["As", 0.6142, 0.875, 0.2171], ["As", 0.8858, 0.625, 0.2171], ["Al", 0.0, 0.25, 0.1737], ["In", 0.25, 0.0, 0.1737], ["Al", 0.0, 0.75, 0.1737], ["In", 0.25, 0.5, 0.1737], ["Al", 0.5, 0.25, 0.1737], ["In", 0.75, 0.0, 0.1737], ["Al", 0.5, 0.75, 0.1737], ["In", 0.75, 0.5, 0.1737], ["As", 0.1142, 0.125, 0.1303], ["As", 0.3858, 0.375, 0.1303], ["As", 0.1142, 0.625, 0.1303], ["As", 0.3858, 0.875, 0.1303], ["As", 0.6142, 0.125, 0.1303], ["As", 0.8858, 0.375, 0.1303], ["As", 0.6142, 0.625, 0.1303], ["As", 0.8858, 0.875, 0.1303], ["Al", 0.9993, 0.9976, 0.0854], ["In", 0.2524, 0.2442, 0.0868], ["Al", 0.0011, 0.4975, 0.088], ["In", 0.2493, 0.7481, 0.0871], ["Al", 0.5019, 0.0012, 0.0877], ["In", 0.7446, 0.2576, 0.0866], ["Al", 0.5067, 0.4943, 0.0865], ["In", 0.7509, 0.7528, 0.0863], ["As", 0.1129, 0.3688, 0.0453], ["As", 0.3912, 0.1207, 0.0413], ["As", 0.1019, 0.8577, 0.0403], ["As", 0.399, 0.6313, 0.0463], ["As", 0.5985, 0.3595, 0.0401], ["As", 0.8824, 0.128, 0.0431], ["As", 0.61, 0.881, 0.0419], ["As", 0.8944, 0.6269, 0.0455], ["Al", 0.983, 0.2646, 0.0004], ["In", 0.2769, 0.953, 0.0092], ["Al", 0.0323, 0.7001, 0.9931], ["In", 0.248, 0.5115, 0.0107], ["Al", 0.3936, 0.2359, 0.9787], ["In", 0.7117, 0.0452, 0.0035], ["Al", 0.5025, 0.7521, 0.9961], ["In", 0.735, 0.509, 0.0128], ["B", 0.6155, 0.8664, 0.8611], ["O", 0.4854, 0.5197, 0.7592], ["O", 0.3966, 0.4093, 0.4597], ["O", 0.667, 0.7674, 0.4879], ["O", 0.6033, 0.4169, 0.8693], ["O", 0.9851, 0.3037, 0.7045], ["O", 0.9602, 0.7357, 0.8066], ["O", 0.9283, 0.7349, 0.4806], ["B", 0.6022, 0.1829, 0.9336], ["O", 0.626, 0.6427, 0.987], ["O", 0.3093, 0.8499, 0.7012], ["O", 0.7991, 0.6034, 0.692], ["O", 0.3714, 0.8235, 0.9751], ["O", 0.8903, 0.1963, 0.824], ["O", 0.4523, 0.7526, 0.7379], ["O", 0.0988, 0.9705, 0.8908], ["O", 0.9175, 0.1784, 0.605], ["O", 0.001, 0.6514, 0.7462], ["B", 0.2366, 0.9983, 0.4662], ["B", 0.5431, 0.4732, 0.8967], ["O", 0.1276, 0.9289, 0.6812], ["B", 0.6494, 0.271, 0.5774], ["O", 0.872, 0.0089, 0.846], ["B", 0.6835, 0.8449, 0.5193], ["B", 0.3294, 0.4429, 0.6164], ["O", 0.6708, 0.5134, 0.7363], ["O", 0.6895, 0.1348, 0.9537], ["O", 0.3194, 0.7203, 0.5814], ["O", 0.2914, 0.2717, 0.4937], ["O", 0.0818, 0.4004, 0.5445], ["O", 0.8484, 0.4341, 0.7253], ["O", 0.0237, 0.0139, 0.5895], ["O", 0.7843, 0.8501, 0.5379], ["B", 0.2868, 0.1068, 0.6377], ["O", 0.3439, 0.629, 0.4805], ["O", 0.62, 0.2663, 0.8274], ["B", 0.4561, 0.3501, 0.5633], ["B", 0.8466, 0.4557, 0.5804], ["O", 0.9374, 0.7173, 0.9541], ["O", 0.4982, 0.5795, 0.8896], ["B", 0.8456, 0.6569, 0.9453], ["B", 0.252, 0.2165, 0.5281], ["B", 0.3646, 0.6402, 0.6052], ["O", 0.068, 0.687, 0.6826], ["B", 0.7306, 0.3165, 0.5097], ["O", 0.8954, 0.1333, 0.689], ["O", 0.7878, 0.8409, 0.6065], ["B", 0.203, 0.8797, 0.7085], ["O", 0.0637, 0.7109, 0.6085], ["O", 0.7183, 0.0928, 0.8122], ["B", 0.1599, 0.1492, 0.962], ["O", 0.1306, 0.8718, 0.7416], ["B", 0.3861, 0.0978, 0.574], ["B", 0.8023, 0.868, 0.6453], ["B", 0.0667, 0.6949, 0.644], ["O", 0.6299, 0.6552, 0.6592], ["O", 0.2421, 0.8222, 0.5282], ["O", 0.3796, 0.0901, 0.6143], ["B", 0.0446, 0.3908, 0.8918], ["B", 0.0304, 0.6094, 0.7107], ["O", 0.1626, 0.0689, 0.4459], ["B", 0.4841, 0.2361, 0.7653], ["B", 0.4324, 0.4574, 0.9543], ["O", 0.9434, 0.2699, 0.5263], ["O", 0.1407, 0.3315, 0.9006], ["O", 0.3832, 0.2166, 0.7839], ["O", 0.3045, 0.1191, 0.6773], ["O", 0.6283, 0.2255, 0.896], ["O", 0.9483, 0.9554, 0.717], ["B", 0.3197, 0.3718, 0.6851], ["O", 0.9815, 0.44, 0.9203], ["B", 0.8034, 0.9052, 0.5732], ["O", 0.1377, 0.2093, 0.5342], ["B", 0.7315, 0.6845, 0.6745], ["O", 0.3661, 0.9299, 0.9151], ["O", 0.3013, 0.5542, 0.6216], ["O", 0.6538, 0.6093, 0.5298], ["B", 0.2372, 0.618, 0.7988], ["O", 0.2673, 0.189, 0.8794], ["O", 0.1772, 0.0273, 0.9564], ["O", 0.8348, 0.5386, 0.9525], ["O", 0.386, 0.4542, 0.7027], ["O", 0.3724, 0.4121, 0.5806], ["B", 0.5241, 0.6889, 0.6478], ["O", 0.3278, 0.1844, 0.5557], ["O", 0.0296, 0.4977, 0.7009], ["B", 0.2842, 0.1134, 0.8493], ["O", 0.573, 0.1625, 0.7714], ["O", 0.4619, 0.3508, 0.5229], ["O", 0.7941, 0.2565, 0.4811], ["O", 0.7075, 0.9261, 0.8741], ["O", 0.2123, 0.9726, 0.5734], ["B", 0.1363, 0.0331, 0.5956], ["O", 0.9533, 0.1301, 0.476], ["B", 0.9688, 0.7773, 0.844], ["B", 0.4218, 0.6271, 0.9154], ["O", 0.8757, 0.9109, 0.4515], ["B", 0.4014, 0.7215, 0.7727], ["B", 0.6385, 0.1731, 0.8043], ["O", 0.6307, 0.6304, 0.7909], ["O", 0.3802, 0.3889, 0.9806], ["O", 0.7187, 0.4308, 0.5059], ["O", 0.387, 0.5643, 0.9479], ["B", 0.3758, 0.8266, 0.9339], ["B", 0.8943, 0.0188, 0.688], ["B", 0.9227, 0.0701, 0.5911], ["B", 0.0989, 0.8504, 0.8925], ["B", 0.6274, 0.6552, 0.4935], ["O", 0.1442, 0.8354, 0.9307], ["O", 0.8927, 0.1914, 0.7549], ["O", 0.2681, 0.2954, 0.7094], ["O", 0.459, 0.7646, 0.6684], ["B", 0.596, 0.5555, 0.7629], ["O", 0.3077, 0.3647, 0.6453], ["O", 0.0007, 0.3305, 0.7884], ["O", 0.2439, 0.1244, 0.7437], ["B", 0.9996, 0.4785, 0.5318], ["O", 0.1766, 0.1036, 0.6243], ["B", 0.5163, 0.9916, 0.5215], ["B", 0.9265, 0.2416, 0.7894], ["O", 0.8828, 0.3719, 0.6051], ["O", 0.4787, 0.6437, 0.6145], ["B", 0.6175, 0.2998, 0.8662], ["O", 0.8937, 0.3677, 0.9796], ["B", 0.5733, 0.7099, 0.8129], ["O", 0.3062, 0.3848, 0.8654], ["B", 0.9553, 0.4131, 0.711], ["B", 0.9249, 0.211, 0.7169], ["B", 0.0566, 0.2919, 0.5353], ["B", 0.4545, 0.4322, 0.7344], ["O", 0.994, 0.5042, 0.4934], ["O", 0.8314, 0.0171, 0.574], ["O", 0.7477, 0.7079, 0.9327], ["O", 0.919, 0.5186, 0.5579], ["B", 0.4065, 0.7871, 0.7031], ["O", 0.2289, 0.1267, 0.8137], ["O", 0.1742, 0.389, 0.8133], ["B", 0.8246, 0.0999, 0.8278], ["O", 0.8741, 0.8164, 0.8624], ["O", 0.5729, 0.6029, 0.4646], ["B", 0.7728, 0.5191, 0.7182], ["B", 0.4127, 0.9553, 0.8788], ["O", 0.459, 0.0295, 0.5543], ["O", 0.254, 0.2085, 0.9671], ["O", 0.5004, 0.0262, 0.484], ["B", 0.3858, 0.3473, 0.4924], ["B", 0.8393, 0.2629, 0.6058], ["B", 0.7004, 0.5064, 0.5366], ["O", 0.5109, 0.9097, 0.8669], ["B", 0.1433, 0.9548, 0.9284], ["O", 0.6863, 0.2538, 0.539], ["O", 0.7236, 0.2463, 0.6068], ["B", 0.9084, 0.4454, 0.9507], ["O", 0.0698, 0.7754, 0.8647], ["B", 0.816, 0.9156, 0.8606], ["B", 0.2845, 0.1561, 0.78], ["O", 0.7318, 0.4743, 0.5742], ["O", 0.8436, 0.9718, 0.6559], ["O", 0.2417, 0.012, 0.5064], ["O", 0.7761, 0.7914, 0.6737], ["O", 0.38, 0.7328, 0.9099], ["O", 0.1522, 0.6483, 0.4611], ["O", 0.4605, 0.7309, 0.8068], ["B", 0.9522, 0.8462, 0.4744], ["B", 0.0316, 0.6716, 0.7842], ["O", 0.0082, 0.4034, 0.8537], ["O", 0.4934, 0.1873, 0.9467], ["O", 0.0527, 0.1831, 0.9657], ["O", 0.3154, 0.9276, 0.4473], ["O", 0.2057, 0.6296, 0.5304], ["O", 0.1367, 0.6087, 0.982], ["O", 0.0481, 0.9049, 0.4821], ["O", 0.1222, 0.6179, 0.801], ["B", 0.0561, 0.9213, 0.7142], ["B", 0.9015, 0.2117, 0.4942], ["B", 0.2597, 0.4417, 0.8341], ["B", 0.2371, 0.2999, 0.8812], ["B", 0.2336, 0.6318, 0.4906], ["B", 0.2696, 0.1794, 0.7089], ["O", 0.5976, 0.9122, 0.5311], ["O", 0.5231, 0.4218, 0.9327], ["O", 0.5697, 0.7913, 0.9497], ["O", 0.2979, 0.5449, 0.8225], ["O", 0.6348, 0.7696, 0.8396], ["B", 0.2284, 0.9337, 0.5361], ["O", 0.3562, 0.0247, 0.8532], ["B", 0.2515, 0.7227, 0.549], ["O", 0.29, 0.6889, 0.7729], ["B", 0.061, 0.3745, 0.8192], ["B", 0.6515, 0.7126, 0.9545], ["O", 0.4972, 0.326, 0.7408], ["O", 0.5401, 0.3019, 0.5858]]}, "definitions": "The barrier for holes is the channel's valence edge less the insulator's, and that for electrons is the insulator's conduction edge less the channel's. By our own rule, the glass's valence edge passes over one filled level for every 20 anions, which in oxides usually puts it 0.2 to 0.7 eV under the highest, and with nitrogen can put it further. Its conduction edge passes over up to as many empty levels that are spread over fewer than ten atoms.", "run_times": ["r²SCAN and HSE06 on the channel's crystal in our DFT code (8 atoms): 322 s on 16 vCPUs (Intel Xeon).", "melt, quench and vibrations of the glass with PET-MAD, 6 runs (130 atoms): 1,594 to 1,760 s each on 4 vCPUs (Intel Xeon).", "r²SCAN relaxation of the glass in our DFT code, 6 runs (130 atoms): 505 to 1,236 s each on 16 vCPUs (AMD EPYC, Intel Xeon).", "levels of the glass in our DFT code, once with HSE06 and twice with dielectric-dependent PBE0, 6 runs (130 atoms): 222 to 370 s each on 16 vCPUs (AMD EPYC, Intel Xeon).", "melt and quench of the insulator on the channel with PET-MAD, 10 runs (280 atoms): 725 to 1,945 s each on 16 vCPUs (AMD EPYC, Intel Xeon).", "r²SCAN relaxation of the stack in our DFT code, 10 runs (280 atoms): 270 to 1,037 s each on 16 vCPUs (AMD EPYC, Intel Xeon)."]}